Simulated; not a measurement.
{"formula": "TlPuTiCl6", "space_group": "C2/c", "property": "relaxed structure and formation energy", "method": {"name": "r²SCAN+U+rVV10 (U = 1.4 eV on Ti)", "program": "dft", "known_error": "On oxides and halides with a U in our tests, it missed measured formation enthalpies by 0.03 eV per atom and volumes by 2% on average."}, "notes": ["A learned potential took the relaxation's first steps, and DFT finished it. No distortion of lower symmetry was looked for, except any that an order of spins or orbitals brings, so the crystal may be unstable against one.", "The values with spin–orbit coupling rest on a further run, with no atom moved and the spins started along c. All the others leave it out. With Pa to Cm we haven't tested the coupling's effect on the formation energy against measurement, and it can differ much between functionals and between programs.", "The hull is built from a list of measured and predicted phases of these elements, in the same method. Most of those were relaxed by a learned potential and then loosely by DFT, which in a few left the potential's cell as it was.", "The energies of the metals with a U, and of O₂, F₂ and Cl₂, each have a shift that is fitted to measured formation enthalpies.", "The density takes Pu's mass number as 244.", "A label such as Cl1 counts that element's sites, in the structure's order.", "Our list of phases has no other structure of this formula, so none was compared.", "A partly filled 5f shell has several states in r²SCAN, and a calculation can end in one that is up to 0.1 eV per atom above the lowest, with another gap and another ranking of the magnetic orders.", "The moments on plutonium are the spins alone, without the orbital moment, which opposes the spin and is usually as large or larger. The real moments on plutonium, and their order, may be quite different, or they may vanish. With five 5f electrons plutonium's real moment is about 1 μB at most, and with six it is zero, so a larger spin here doesn't mean a larger real moment.", "Plutonium has no stable isotope, so this crystal is radioactive.", "r²SCAN+U+rVV10 can choose the wrong magnetic order, or give one to a crystal that really has none.", "With a U, an order of the d orbitals can distort a crystal far more than it really does."], "caution": "Some of these results are doubtful; see the notes after them.", "values": {"formation_energy_eV_per_atom": -1.92, "energy_above_hull_meV_per_atom": 62, "band_gap_eV": 0.75, "gap_is_direct": true, "least_direct_gap_eV": 0.75, "density_g_per_cm3": 4.31, "volume_Å3_per_atom": 30.33, "magnetic_order": "ferromagnetic", "kind_of_order_is_decided_in_this_method": false, "net_moment_μB_per_formula_unit": 7.0, "formation_energy_with_spin_orbit_eV_per_atom": -1.886, "band_gap_with_spin_orbit_eV": 0.81, "dimensions_of_bonding": 3, "is_polar": false, "nearest_neighbours_Å": {"Ti–Cl": 2.54, "Pu–Cl": 2.72, "Tl–Cl": 3.14}, "neighbours": {"Tl": "6 Cl (4 at 3.14 and 2 at 3.15 Å) [TlCl₆ octahedron, angles 85 to 95°]", "Pu": "6 Cl (2 at 2.72, 2 at 2.73 and 2 at 2.75 Å) [PuCl₆ octahedron, angles 78 to 98°]", "Ti": "6 Cl (2 at 2.54, 2 at 2.55 and 2 at 2.56 Å) [TiCl₆ octahedron, angles 85 to 98°]", "Cl1": "1 Ti at 2.54 Å, 1 Pu at 2.72 Å and 1 Tl at 3.14 Å", "Cl2": "1 Ti at 2.56 Å, 1 Pu at 2.73 Å and 1 Tl at 3.14 Å", "Cl3": "1 Ti at 2.55 Å, 1 Pu at 2.75 Å and 1 Tl at 3.15 Å"}, "shortest_distances_of_other_pairs_Å": {"Pu–Ti": 3.84}, "lowest_mixture_of_other_formulas": [{"formula": "Tl2PuCl5", "space_group": "Pnma", "share_of_atoms": 0.444, "formation_energy_eV_per_atom": -1.834, "structure_is_from": "Alexandria"}, {"formula": "TiCl2", "space_group": "P-3m1", "share_of_atoms": 0.333, "formation_energy_eV_per_atom": -1.881, "structure_is_from": "the Materials Project"}, {"formula": "PuCl3", "space_group": "P6_3/m", "share_of_atoms": 0.222, "formation_energy_eV_per_atom": -2.43, "structure_is_from": "the Materials Project"}], "energy_above_that_mixture_meV_per_atom": 62}, "structure": {"cell": {"a": 6.991, "b": 11.616, "c": 13.448, "beta": 90.73}, "sites": [["Tl", "4a", 0, 0, 0], ["Pu", "4e", 0, 0.3334, 0.25], ["Ti", "4e", 0, 0.6638, 0.25], ["Cl", "8f", 0.1282, 0.4904, 0.8666], ["Cl", "8f", 0.1728, 0.1859, 0.8572], ["Cl", "8f", 0.2091, 0.1786, 0.362]], "relaxed_in": "r²SCAN+U+rVV10 (U = 1.4 eV on Ti)", "before_relaxation": {"source": "a calculated one from the Alexandria database", "space_group": "P-31c", "cell": {"a": 6.717, "c": 14.656}, "sites": [["Tl", "2b", 0, 0, 0], ["Pu", "2c", "1/3", "2/3", 0.25], ["Ti", "2d", "2/3", "1/3", 0.25], ["Cl", "12i", 0.0311, 0.3727, 0.6486]]}}, "notes_on_the_results": {"notes": ["The crystal's relaxation began in space group P-31c with 18 atoms in the primitive cell, and didn't keep that symmetry.", "Through its 6 Cl, Tl shares corners with 6 Pu and 6 Ti. Through its 6 Cl, Pu shares edges with 3 Ti, and corners with 6 Tl. Through its 6 Cl, Ti shares edges with 3 Pu, and corners with 6 Tl.", "The formation energy is relative to hcp Tl, distorted δ-Pu (not its usual form, antiferromagnetic in r²SCAN+rVV10, unlike the real metal), Ti's fitted energy and Cl₂'s fitted energy.", "The magnetic order is undecided, since the lowest states are too close to rank with confidence.", "Occupations of the d shells' natural orbitals, out of 1 for each spin, with U = 1.4 eV on Ti: Ti, majority 0.97, 0.89, 0.15 × 2, 0.06 and minority 0.13 × 2, 0.04 × 3.", "The electrons with a U may settle in several states, and this is the lowest that a search found in this cell. The orbitals with a U have less symmetry than the starting structure, and the atoms were free to follow.", "The band gap is direct, at Γ. Both edges of the gap belong to the majority spin. r²SCAN puts the filled 5f levels of plutonium too high and the empty ones too low, so the real gap may be much wider than r²SCAN's, as it was by 1.5 to 2 eV in our tests of three dioxides.", "Spin–orbit coupling changes the gap by at most a third, and on average narrows the direct gaps by under a third of the least one, so the bands are taken not to be inverted by it."]}, "run_times": {"relaxation_and_ground_state": ["The learned potential PET-OMat, first guess at the structure, which DFT may not use (18 atoms): 6 s on 4 vCPUs (AMD EPYC).", "r²SCAN+U+rVV10 single point, 6 runs (18 atoms, spin-polarised): from 59 s (12 k-points, light settings) to 20 min (16 k-points) on 4 vCPUs (Intel Xeon), summing to 39 min.", "r²SCAN+U+rVV10 single point, 29 runs (spin-polarised): from 30 s to 4.2 min (both of those: 36 atoms, 12 k-points, light settings) on 16 vCPUs, summing to 42 min.", "r²SCAN+U+rVV10 search for the lowest filling of the orbitals, 3 runs (18 atoms, 9 k-points, spin-polarised, light settings): 78 s to 42 min each on 4 vCPUs (Intel Xeon), summing to 56 min.", "r²SCAN+U+rVV10 relaxation, 11 runs (spin-polarised): from 67 s (18 atoms, 45 k-points, 2 steps) to 24 min (18 atoms, 40 k-points, 11 steps) on 16 vCPUs, summing to 75 min.", "r²SCAN+U+rVV10 relaxation, with its SCF unconverged (18 atoms, 40 k-points, spin-polarised): 6.2 min on 16 vCPUs (Intel Xeon).", "r²SCAN+U+rVV10 single point with band energies, 3 runs (18 atoms, spin-polarised): from 48 s (96 k-points, bands at 10 k-points) to 4.2 min (96 k-points, bands at 94 k-points) on 16 vCPUs, summing to 6.1 min.", "r²SCAN+U+rVV10+SOC single point with band energies, 2 runs (18 atoms, 24 k-points): 7.7 min (bands at 15 k-points) and 23 min (with a search for the band edges over many further k-points) on 16 vCPUs (Intel Xeon).", "Together these used 49 vCPU-hours."]}}